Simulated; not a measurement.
{"material": "amorphous In₉₂Mg₈ oxide", "family": "amorphous oxide semiconductors", "design": {"base": "In", "second": "Mg", "second_percent": 8, "third": null, "third_percent": 0, "fourth": null, "fourth_percent": 0}, "nominal_atomic_percent": {"In": 37.4, "Mg": 3.25, "O": 59.35}, "method": "One cell of this glass, which learned potentials quenched from the melt and DFT then relaxed. One cell's values scatter about the glass's. Springs kept the hot anions from pairing. So fast a quench leaves more disorder than a real glass has, and the composition may really crystallise or unmix. VASP then calculated the cells in r²SCAN+rVV10 at one k-point, without spin. A cell counts as relaxed if no force is over 0.15 eV/Å. A learned potential proposes how the ions follow a strain or a field, and directions in which it slides are pinned. That can leave one cell's modulus a fifth too high. The moduli are Voigt's averages, an upper bound. Neighbours are counted within 1.32 times the cation's usual distance to its three nearest anions, and their means are over the cations. The mean bond length averages each kind of bond's median. The formation energy is from the elements' crystals and molecules, whose runs had their own cutoff and k-meshes, with no correction. The electrons' responses are plain r²SCAN's. The spectrum is of independent electrons on a finer mesh, with the empty bands raised by HSE06's shift. Tauc's line is fitted where α is 30,000 to 200,000 per cm, and no gap is given where it ends well below the cells' lowest transitions. The index is at 633 nm, from ε∞ in a finite field, with that spectrum's dispersion.", "check_against_measurements": {"summary": "Against measurements on dense films and bulk glasses of oxides and oxynitrides, this method's mean error, and its root-mean-square error in a change, were: density 1% low and 5% (45 cases); Young's modulus 18% low and 21% (29 cases); index 1% high and 3% (34 cases); dielectric constant κ 3% low and 37% (76 cases); Tauc gap 13% low and 23% (31 cases, and 1 with no value). Over amorphous materials of all sorts, they were 1% high and 2% for 50 bond lengths, and 1% high and 13% for 53 coordination numbers. No formation energy or thermal conductivity was compared.", "properties": {"density": {"bar": "met", "least_change_taken_as_resolved": "12%"}, "Young's modulus": {"bar": "missed, with an error in a change of 21% (23% among films), against a bar of 11% and 64% for predicting no change", "least_change_taken_as_resolved": "26%"}, "refractive index": {"bar": "missed, with an error in a change of 4.1% among films, against a bar of 3.5% and 19% for predicting no change", "least_change_taken_as_resolved": "7%"}, "dielectric constant κ": {"bar": "missed, with an error in a change of 37% (45% among films), against a bar of 15% and 90% for predicting no change", "least_change_taken_as_resolved": "57%"}, "mean bond length": {"bar": "missed, with an error in a change of 2.7% among films, against a bar of 2% and 22% for predicting no change", "least_change_taken_as_resolved": "4%"}, "mean coordination number": {"bar": "missed, with an error in a change of 13% (15% among films), against a bar of 10% and 69% for predicting no change", "least_change_taken_as_resolved": "17%"}}}, "atoms_in_the_cell": {"In": 38, "Mg": 4, "O": 61}, "density_g_per_cm3": 6.809, "youngs_modulus_gpa": 114.786, "mean_coordination": 5.643, "mean_bond_length_angstrom": 2.162, "formation_energy_ev_per_atom": -1.877, "bulk_modulus_gpa": 113.326, "shear_modulus_gpa": 43.114, "failures": [], "structure_from_the_learned_potential": {"cubic_cell_side_angstrom": 11.009, "positions_angstrom": {"In": [[8.231, 4.523, 5.393], [0.028, 7.088, 4.336], [2.305, 4.354, 2.123], [3.853, 9.715, 9.447], [1.564, 8.836, 1.118], [8.053, 1.973, 2.949], [5.979, 10.034, 3.942], [1.196, 0.85, 9.786], [0.162, 2.203, 4.953], [9.045, 9.504, 2.153], [1.135, 7.174, 9.102], [3.706, 1.059, 1.202], [9.482, 9.518, 10.14], [2.909, 4.944, 5.434], [1.5, 10.331, 4.261], [7.678, 6.822, 2.398], [0.019, 4.687, 7.435], [6.72, 7.399, 9.255], [3.459, 7.894, 6.642], [1.921, 3.981, 10.037], [9.101, 10.558, 5.289], [9.166, 1.716, 7.98], [8.552, 1.557, 10.866], [9.875, 6.144, 10.899], [4.906, 4.79, 8.102], [2.465, 2.34, 7.191], [7.194, 4.377, 0.246], [6.323, 7.237, 5.636], [6.165, 9.978, 0.749], [6.758, 10.429, 7.538], [9.346, 7.642, 7.265], [3.241, 7.447, 3.433], [10.407, 4.097, 2.272], [5.94, 2.166, 5.906], [5.453, 4.276, 2.993], [5.494, 1.92, 9.291], [0.783, 10.069, 7.239], [0.532, 1.072, 1.896]], "Mg": [[3.831, 10.862, 6.514], [3.446, 1.713, 4.094], [7.906, 4.423, 8.433], [4.391, 6.473, 0.302]], "O": [[0.883, 2.71, 8.629], [10.783, 8.854, 8.584], [0.587, 7.409, 0.02], [0.736, 5.562, 3.042], [4.804, 0.426, 10.511], [4.719, 8.299, 4.677], [9.941, 6.03, 5.846], [8.022, 8.971, 8.572], [5.964, 5.654, 1.466], [1.364, 8.515, 3.249], [9.324, 7.831, 3.353], [2.392, 0.337, 2.697], [7.019, 2.513, 1.169], [8.134, 10.615, 0.518], [7.797, 0.92, 6.335], [7.934, 5.824, 9.936], [3.957, 2.82, 2.496], [3.399, 7.789, 1.424], [2.049, 1.16, 5.405], [6.707, 3.071, 4.132], [4.526, 6.084, 6.444], [8.011, 10.969, 3.492], [8.754, 5.197, 1.571], [10.518, 0.745, 6.622], [5.197, 10.983, 2.209], [3.919, 3.125, 5.652], [6.825, 8.724, 2.4], [10.154, 0.489, 9.628], [10.243, 6.221, 8.672], [0.262, 4.538, 0.333], [9.445, 3.254, 4.114], [9.723, 2.076, 1.58], [10.843, 10.165, 1.173], [4.863, 0.518, 4.917], [6.201, 3.803, 9.52], [1.868, 5.377, 8.328], [6.6, 3.954, 6.868], [8.879, 3.158, 9.638], [8.833, 7.985, 0.461], [3.7, 5.361, 3.499], [1.057, 2.843, 3.026], [3.208, 4.884, 0.374], [10.415, 8.955, 5.852], [2.324, 10.278, 10.796], [4.882, 9.371, 7.537], [3.68, 3.169, 8.719], [10.706, 0.329, 3.9], [2.532, 8.44, 8.404], [2.385, 0.289, 8.11], [6.995, 5.843, 4.214], [2.069, 6.847, 5.309], [4.914, 6.372, 9.39], [1.213, 3.761, 5.981], [2.4, 9.588, 5.935], [9.269, 3.639, 7.039], [7.225, 9.248, 5.655], [1.917, 2.01, 0.359], [5.445, 8.653, 10.421], [5.125, 1.019, 7.479], [7.445, 6.603, 7.281], [7.398, 0.864, 9.063]]}}, "structure_relaxed_by_dft": {"cubic_cell_side_angstrom": 10.985, "positions_angstrom": {"In": [[8.206, 4.514, 5.38], [0.033, 7.075, 4.336], [2.309, 4.337, 2.116], [3.843, 9.71, 9.422], [1.564, 8.819, 1.114], [8.028, 1.963, 2.944], [5.966, 10.008, 3.932], [1.189, 0.852, 9.772], [0.152, 2.191, 4.944], [9.038, 9.49, 2.161], [1.139, 7.153, 9.086], [3.711, 1.066, 1.204], [9.472, 9.496, 10.131], [2.892, 4.928, 5.414], [1.493, 10.296, 4.254], [7.666, 6.813, 2.375], [0.019, 4.672, 7.417], [6.687, 7.396, 9.217], [3.451, 7.861, 6.639], [1.92, 3.972, 10.013], [9.081, 10.525, 5.28], [9.151, 1.721, 7.966], [8.532, 1.554, 10.849], [9.848, 6.124, 10.869], [4.875, 4.779, 8.079], [2.454, 2.327, 7.176], [7.184, 4.369, 0.232], [6.306, 7.22, 5.615], [6.156, 9.954, 0.749], [6.748, 10.408, 7.524], [9.321, 7.624, 7.247], [3.233, 7.426, 3.423], [10.389, 4.085, 2.272], [5.926, 2.161, 5.892], [5.451, 4.276, 2.978], [5.487, 1.921, 9.274], [0.792, 10.042, 7.23], [0.536, 1.067, 1.888]], "Mg": [[3.83, 10.827, 6.497], [3.438, 1.706, 4.085], [7.881, 4.431, 8.406], [4.385, 6.475, 0.287]], "O": [[0.859, 2.704, 8.606], [10.76, 8.833, 8.568], [0.581, 7.394, 0.023], [0.747, 5.542, 3.054], [4.792, 0.425, 10.487], [4.706, 8.287, 4.664], [9.914, 6.011, 5.835], [8.013, 8.957, 8.559], [5.952, 5.652, 1.448], [1.355, 8.489, 3.234], [9.31, 7.813, 3.354], [2.396, 0.322, 2.688], [6.992, 2.514, 1.171], [8.122, 10.595, 0.531], [7.785, 0.926, 6.324], [7.906, 5.835, 9.907], [3.953, 2.817, 2.491], [3.405, 7.792, 1.416], [2.04, 1.146, 5.395], [6.691, 3.064, 4.125], [4.52, 6.062, 6.412], [7.988, 10.943, 3.494], [8.736, 5.172, 1.57], [10.498, 0.734, 6.609], [5.205, 10.982, 2.211], [3.911, 3.112, 5.64], [6.805, 8.705, 2.405], [10.127, 0.495, 9.598], [10.225, 6.202, 8.654], [0.265, 4.526, 0.327], [9.421, 3.244, 4.109], [9.702, 2.07, 1.576], [10.819, 10.145, 1.149], [4.851, 0.511, 4.911], [6.169, 3.809, 9.498], [1.883, 5.363, 8.296], [6.584, 3.944, 6.851], [8.839, 3.177, 9.638], [8.812, 7.961, 0.475], [3.698, 5.351, 3.492], [1.059, 2.825, 3.029], [3.205, 4.886, 0.37], [10.406, 8.929, 5.835], [2.312, 10.265, 10.772], [4.886, 9.331, 7.524], [3.655, 3.154, 8.712], [10.672, 0.312, 3.876], [2.521, 8.431, 8.39], [2.389, 0.288, 8.1], [6.976, 5.826, 4.19], [2.052, 6.831, 5.314], [4.877, 6.379, 9.341], [1.206, 3.745, 5.964], [2.403, 9.558, 5.927], [9.248, 3.627, 7.025], [7.226, 9.223, 5.654], [1.922, 2.019, 0.36], [5.425, 8.635, 10.397], [5.109, 1.011, 7.469], [7.425, 6.58, 7.259], [7.385, 0.861, 9.052]]}}, "run_times": ["melt and quench on the learned potential PET-MAD-S 1.6 (with VASP's single points, to correct its pressure), 6 runs (101 to 103 atoms): 3,262 to 6,372 s each on 16 vCPUs (AMD EPYC).", "r²SCAN+rVV10 relaxation in VASP, 6 runs (101 to 103 atoms): 424 to 3,306 s each on 16 vCPUs (AMD EPYC, Intel Xeon).", "r²SCAN response to a field in VASP, 4 runs (101 to 103 atoms): 1,162 to 2,603 s each on 16 vCPUs (AMD EPYC, Intel Xeon).", "r²SCAN+rVV10 force constants in VASP, 4 runs (101 to 103 atoms): 799 to 1,240 s each on 16 vCPUs (AMD EPYC, Intel Xeon).", "r²SCAN+rVV10 elastic constants in VASP, 6 runs (101 to 103 atoms): 1,288 to 2,867 s each on 16 vCPUs (AMD EPYC).", "HSE06 levels in VASP, 4 runs (101 to 103 atoms): 359 to 513 s each on 16 vCPUs (AMD EPYC).", "r²SCAN optical spectrum in VASP, 4 runs (101 to 103 atoms): 1,341 to 2,022 s each on 16 vCPUs (AMD EPYC)."]}